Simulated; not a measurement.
{"formula": "Y6MgTe8", "space_group": "Fm-3m", "property": "Bader charges", "method": {"name": "r²SCAN+rVV10, with Bader's analysis of the density", "program": "our DFT code", "known_error": "In our tests on over 100 crystals, our DFT code's and VASP's mean charges of an element differed by 0.01 e in the median, and by about 0.3 e at most, in perchlorates, where our DFT code's match a calculation with all the electrons."}, "notes": ["Sites are numbered by element in the order of the structure's list, and are given only where an element's atoms differ by 0.05 e or more.", "A Bader charge is not an oxidation state: in a salt it's usually smaller, and in an alloy it also counts how the atoms share the space.", "Our own script averages the atoms' charges, and gives any maximum of the density on a bond between two like atoms of a non-metal or metalloid to those atoms.", "Electrons between the atoms, as in an electride, count as an atom's unless the density has a maximum there.", "The values leave out spin–orbit coupling."], "structure": {"cell": {"a": 12.23}, "sites": [["Y", "24d", 0, 0.25, 0.25], ["Mg", "4a", 0, 0, 0], ["Te", "8c", 0.25, 0.25, 0.25], ["Te", "24e", 0.2465, 0, 0]], "relaxed_in": "r²SCAN+rVV10", "starting_structure": "a calculated one from the Alexandria database"}, "values": {"mean_charges_e": {"Y": 1.71, "Mg": 1.64, "Te": -1.49}, "charges_of_unlike_sites_e": {"Te1": -1.6, "Te2": -1.45}, "mean_basin_volumes_Å3": {"Y": 16.9, "Mg": 6.9, "Te": 43.6}}, "ground_state": {"method": "r²SCAN+rVV10", "program": "our DFT code", "energy_above_hull_meV_per_atom": 35, "magnetic_order": "none"}, "run_times": {"this_property": ["Our DFT code, r²SCAN+rVV10 single point with Bader charges (15 atoms, 6×6×6 k-mesh): 55 s on 4 vCPUs (Intel Xeon)."]}}